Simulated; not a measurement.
{"material": "amorphous Si₀.₉P₀.₁O₂.₀₅ on SiGe", "family": "amorphous insulators on silicon, germanium and other cubic channels", "design": {"channel": "SiGe", "host": "Si", "guest": "P", "share": 0.1, "nitrogen": 0}, "what": "one periodic stack of amorphous Si₀.₉P₀.₁O₂.₀₅ and SiGe(001), with two interfaces", "formula": "Ge44O104P4Si83", "method": "A stack is periodic, with two abrupt interfaces on SiGe(001), and has no native oxide, interlayer, hydrogen or fixed charge. The insulator has just enough extra anions to take the electrons of the faces' cut bonds. The channel is an unstrained, ordered cell of eight atoms, and not a random alloy. The insulator was melted and quenched between the faces by the learned potential PET-MAD, with every mass set to 25 u, under restraints that keep the channel whole, its back bonds free of anions, the anions apart and the film unpolarised. Then r²SCAN relaxed it for up to about eight steps at one k-point, with the channel's inner planes held, and lined up the two sides by the potentials at their atoms. The insulator's edges are medians over 6 cells of the glass alone, which PET-MAD quenched and r²SCAN relaxed. They are from PBE0 with 1/ε∞ of exact exchange, in one snapshot of PET-MAD's zero-point and 300 K vibrations. The channel's edges are HSE06's at r²SCAN's lattice, with the valence edge raised as spin–orbit coupling raises r²SCAN's. The code is our DFT code, but for the channel's lattice and spin–orbit shift and the glass's ε∞, which are VASP's.", "check_against_measurements": {"summary": "This method failed its check, against internal photoemission from one group on 12 channels and photoemission from seven groups on silicon. Between channels, a change in the insulator's conduction edge over the channel's valence edge was 0.68 eV off (root mean square), where 0.5 was allowed and predicting no change gives 0.70. A change of insulator was 0.69 eV off for electrons, against 0.64, and 0.87 for holes, against 0.92. Without silica, both were about twice as far off as predicting no change. Against internal photoemission, the conduction edges of insulators other than silica lay 0.5 eV too low on silicon, on average, and 0.5 eV too high on germanium. Barriers for holes were 0.7 eV too high on average, and Al₂O₃'s and HfO₂'s on silicon 0.9 to 2.3 eV too high. Nine of the alloy channels weren't compared, SiGe among them. The channel's gap, which the barrier for electrons subtracts, is unchecked, as are the density, the permittivity and the bonds.", "properties": {}}, "caveats": ["The potential feels no long-range field, and it sets where the ions near the interface end up, and so the interface's dipole. Melting eight pairs again in r²SCAN moved their mean barriers by up to 0.7 eV, and the standard errors leave that out.", "A stack has a gap if r²SCAN gives it over 0.3 eV at its one k-point. The others are averaged in, and the mean is unsound if they are the majority.", "By our own rule, a cell is partly crystallised if its cations' strongest Bragg peak is over half a perfect crystal's. Glassy ones have 0.15 to 0.4 of it, and some lie between.", "The hybrid's gaps of these glasses can miss those of real films by about 2 eV either way. Silica's is 9.9 eV against a measured 8.9 (Afanas'ev and Stesmans, 2000)."], "this_stack": {"electron_barrier_ev": 2.398, "hole_barrier_ev": 6.443, "r2scan_gap_at_one_k_point_ev": 0.968}, "mean_of_all_stacks": {"electron_barrier_ev": 3.314, "hole_barrier_ev": 5.525, "percent_with_a_gap": 70.0}, "partly_crystallised": false, "strongest_bragg_peak_of_the_cations": 0.192, "mean_atom_of_the_channel_faces": {"bonds_to_insulator_anions": 2.0, "bonds_to_insulator_cations": 0.0, "bonds_along_the_face": 0.0, "share_with_under_four_bonds": 0.062}, "largest_force_left_ev_angstrom": 0.078, "quench_ps": 13.8, "structure_from_learned_potential": {"lattice_angstrom": [[11.106, 0.0, 0.0], [0.0, 11.106, 0.0], [0.0, 0.0, 33.154]], "sites_fractional": [["Si", 0.0059, 0.0187, 0.4177], ["Ge", 0.2145, 0.226, 0.4199], ["Si", 0.9754, 0.4983, 0.4163], ["Ge", 0.2467, 0.7533, 0.4244], ["Si", 0.5216, 0.0355, 0.418], ["Ge", 0.7267, 0.2518, 0.4176], ["Si", 0.5267, 0.52, 0.424], ["Ge", 0.732, 0.728, 0.4107], ["Si", 0.1056, 0.3707, 0.3781], ["Ge", 0.3715, 0.1287, 0.3779], ["Si", 0.1139, 0.8724, 0.3798], ["Ge", 0.3772, 0.6193, 0.3817], ["Si", 0.6123, 0.3863, 0.3756], ["Ge", 0.8746, 0.1334, 0.3772], ["Si", 0.6119, 0.8801, 0.3779], ["Ge", 0.8746, 0.6217, 0.3699], ["Si", 0.9994, 0.2476, 0.3339], ["Ge", 0.2444, 0.9969, 0.3369], ["Si", 0.0039, 0.7511, 0.3343], ["Ge", 0.2433, 0.4977, 0.3384], ["Si", 0.4987, 0.2511, 0.3355], ["Ge", 0.746, 0.0008, 0.3366], ["Si", 0.4966, 0.7476, 0.3367], ["Ge", 0.7433, 0.4951, 0.3324], ["Si", 0.1223, 0.125, 0.2931], ["Ge", 0.3778, 0.375, 0.2931], ["Si", 0.1223, 0.625, 0.2931], ["Ge", 0.3778, 0.875, 0.2931], ["Si", 0.6223, 0.125, 0.2931], ["Ge", 0.8778, 0.375, 0.2931], ["Si", 0.6223, 0.625, 0.2931], ["Ge", 0.8778, 0.875, 0.2931], ["Si", 0.0027, 0.0, 0.2512], ["Ge", 0.2472, 0.25, 0.2512], ["Si", 0.0027, 0.5, 0.2512], ["Ge", 0.2472, 0.75, 0.2512], ["Si", 0.5027, 0.0, 0.2512], ["Ge", 0.7472, 0.25, 0.2512], ["Si", 0.5027, 0.5, 0.2512], ["Ge", 0.7472, 0.75, 0.2512], ["Si", 0.1223, 0.375, 0.2094], ["Ge", 0.3778, 0.125, 0.2094], ["Si", 0.1223, 0.875, 0.2094], ["Ge", 0.3778, 0.625, 0.2094], ["Si", 0.6223, 0.375, 0.2094], ["Ge", 0.8778, 0.125, 0.2094], ["Si", 0.6223, 0.875, 0.2094], ["Ge", 0.8778, 0.625, 0.2094], ["Si", 0.0027, 0.25, 0.1675], ["Ge", 0.2472, 0.0, 0.1675], ["Si", 0.0027, 0.75, 0.1675], ["Ge", 0.2472, 0.5, 0.1675], ["Si", 0.5027, 0.25, 0.1675], ["Ge", 0.7472, 0.0, 0.1675], ["Si", 0.5027, 0.75, 0.1675], ["Ge", 0.7472, 0.5, 0.1675], ["Si", 0.1223, 0.125, 0.1256], ["Ge", 0.3778, 0.375, 0.1256], ["Si", 0.1223, 0.625, 0.1256], ["Ge", 0.3778, 0.875, 0.1256], ["Si", 0.6223, 0.125, 0.1256], ["Ge", 0.8778, 0.375, 0.1256], ["Si", 0.6223, 0.625, 0.1256], ["Ge", 0.8778, 0.875, 0.1256], ["Si", 0.0014, 0.0037, 0.0854], ["Ge", 0.251, 0.2459, 0.0834], ["Si", 0.9982, 0.5055, 0.0856], ["Ge", 0.2548, 0.7406, 0.0852], ["Si", 0.5031, 0.9996, 0.0829], ["Ge", 0.748, 0.2489, 0.0826], ["Si", 0.5021, 0.5007, 0.082], ["Ge", 0.747, 0.7452, 0.0805], ["Si", 0.1188, 0.3787, 0.0483], ["Ge", 0.3888, 0.1306, 0.0396], ["Si", 0.1273, 0.8759, 0.0501], ["Ge", 0.391, 0.6373, 0.0389], ["Si", 0.6218, 0.3723, 0.0396], ["Ge", 0.8906, 0.1311, 0.0409], ["Si", 0.6107, 0.8659, 0.039], ["Ge", 0.8844, 0.6226, 0.0382], ["Si", 0.9983, 0.2798, 0.0022], ["Ge", 0.2658, 0.9784, 0.007], ["Si", 0.0108, 0.7687, 0.0052], ["Ge", 0.247, 0.4939, 0.0064], ["Si", 0.5313, 0.2296, 0.9947], ["Ge", 0.7327, 0.0176, 0.006], ["Si", 0.4949, 0.8238, 0.9795], ["Ge", 0.7748, 0.4683, 0.9976], ["O", 0.7217, 0.4927, 0.9481], ["O", 0.8409, 0.7595, 0.4507], ["Si", 0.4795, 0.3295, 0.7405], ["Si", 0.6316, 0.0847, 0.5733], ["Si", 0.7117, 0.9919, 0.6836], ["O", 0.499, 0.8299, 0.497], ["O", 0.9595, 0.2255, 0.6277], ["Si", 0.4476, 0.3818, 0.6503], ["O", 0.4711, 0.3098, 0.6918], ["Si", 0.8198, 0.1797, 0.6224], ["O", 0.6367, 0.9975, 0.8742], ["O", 0.5077, 0.4684, 0.7517], ["O", 0.2005, 0.7208, 0.4756], ["Si", 0.0232, 0.4298, 0.5429], ["O", 0.9526, 0.849, 0.9044], ["O", 0.8146, 0.942, 0.8227], ["O", 0.0143, 0.9687, 0.7313], ["O", 0.0997, 0.7378, 0.9679], ["Si", 0.9895, 0.4107, 0.7094], ["O", 0.8147, 0.9027, 0.7042], ["P", 0.093, 0.014, 0.7718], ["O", 0.0736, 0.346, 0.8703], ["Si", 0.9108, 0.2191, 0.7741], ["O", 0.5648, 0.196, 0.551], ["Si", 0.6481, 0.9075, 0.9127], ["Si", 0.6524, 0.1161, 0.7606], ["O", 0.5733, 0.5956, 0.8156], ["O", 0.0892, 0.231, 0.9673], ["O", 0.3404, 0.3763, 0.9871], ["O", 0.1477, 0.3924, 0.7853], ["O", 0.3566, 0.1135, 0.5768], ["O", 0.6242, 0.8042, 0.8243], ["O", 0.1018, 0.6617, 0.893], ["O", 0.1482, 0.1385, 0.8947], ["O", 0.0467, 0.9264, 0.8054], ["O", 0.8497, 0.404, 0.8847], ["O", 0.8688, 0.4565, 0.4466], ["Si", 0.5912, 0.5699, 0.6092], ["O", 0.557, 0.0792, 0.6171], ["Si", 0.1941, 0.2667, 0.8772], ["O", 0.5435, 0.6933, 0.6309], ["O", 0.1496, 0.6174, 0.666], ["O", 0.7826, 0.0961, 0.6608], ["Si", 0.947, 0.3821, 0.8498], ["O", 0.937, 0.7365, 0.8392], ["O", 0.5134, 0.6907, 0.9602], ["Si", 0.6713, 0.5883, 0.5443], ["O", 0.7397, 0.2844, 0.4705], ["O", 0.3868, 0.6712, 0.776], ["Si", 0.1358, 0.7465, 0.6867], ["O", 0.9228, 0.9691, 0.4554], ["O", 0.6812, 0.7781, 0.8959], ["O", 0.5602, 0.4698, 0.6419], ["O", 0.6281, 0.6251, 0.4333], ["Si", 0.1676, 0.6479, 0.9366], ["O", 0.2202, 0.0123, 0.7626], ["O", 0.628, 0.0421, 0.7186], ["O", 0.7716, 0.3203, 0.6193], ["O", 0.3716, 0.3256, 0.5343], ["O", 0.4229, 0.832, 0.6866], ["Si", 0.6292, 0.8566, 0.5175], ["O", 0.0334, 0.1364, 0.7797], ["O", 0.3043, 0.9475, 0.5108], ["O", 0.3585, 0.8563, 0.9912], ["O", 0.4351, 0.2958, 0.6115], ["O", 0.3628, 0.464, 0.8133], ["Si", 0.5199, 0.8209, 0.6487], ["O", 0.2556, 0.4952, 0.491], ["O", 0.8922, 0.3632, 0.9844], ["Si", 0.2185, 0.4963, 0.684], ["O", 0.2047, 0.0208, 0.9596], ["O", 0.1494, 0.6308, 0.7897], ["Si", 0.3213, 0.9104, 0.6626], ["Si", 0.4636, 0.5504, 0.7905], ["O", 0.9141, 0.4401, 0.6687], ["Si", 0.6663, 0.9406, 0.83], ["Si", 0.4368, 0.6366, 0.9218], ["Si", 0.4316, 0.2402, 0.566], ["O", 0.7237, 0.4995, 0.5109], ["O", 0.7265, 0.9168, 0.4864], ["O", 0.1249, 0.3876, 0.6915], ["P", 0.9292, 0.8606, 0.724], ["O", 0.9225, 0.8354, 0.518], ["O", 0.3333, 0.0556, 0.6575], ["Si", 0.9674, 0.7135, 0.8868], ["O", 0.077, 0.5643, 0.4428], ["Si", 0.2568, 0.3571, 0.5062], ["Si", 0.1076, 0.1098, 0.9405], ["Si", 0.0645, 0.5128, 0.7858], ["Si", 0.1458, 0.5893, 0.4856], ["O", 0.7716, 0.1073, 0.5832], ["Si", 0.7827, 0.5209, 0.9049], ["O", 0.2531, 0.2644, 0.4694], ["O", 0.8963, 0.2845, 0.8169], ["O", 0.4816, 0.4357, 0.4577], ["O", 0.303, 0.6885, 0.9288], ["O", 0.9827, 0.4411, 0.5904], ["Si", 0.9197, 0.8513, 0.8114], ["O", 0.2866, 0.3224, 0.9093], ["O", 0.4926, 0.267, 0.9487], ["O", 0.6898, 0.5696, 0.8729], ["O", 0.634, 0.1234, 0.4215], ["O", 0.6088, 0.0322, 0.7971], ["O", 0.3238, 0.4595, 0.6536], ["O", 0.9708, 0.5028, 0.8226], ["O", 0.9908, 0.7745, 0.6941], ["O", 0.9124, 0.3662, 0.5194], ["P", 0.3959, 0.9182, 0.4812], ["O", 0.9331, 0.299, 0.7342], ["O", 0.9118, 0.861, 0.985], ["O", 0.6383, 0.133, 0.9874], ["O", 0.2637, 0.2524, 0.8344], ["O", 0.5352, 0.5574, 0.5634], ["O", 0.1894, 0.8559, 0.659], ["O", 0.4139, 0.8956, 0.6186], ["O", 0.5371, 0.9181, 0.9441], ["O", 0.9736, 0.0524, 0.9405], ["O", 0.5856, 0.2432, 0.7579], ["O", 0.205, 0.7627, 0.7288], ["O", 0.4778, 0.6859, 0.8788], ["Si", 0.9119, 0.37, 0.6255], ["O", 0.0535, 0.5621, 0.5231], ["O", 0.4749, 0.0272, 0.4655], ["Si", 0.9052, 0.9267, 0.9414], ["O", 0.678, 0.7273, 0.5308], ["O", 0.729, 0.5795, 0.5914], ["Si", 0.2831, 0.3491, 0.7985], ["O", 0.6409, 0.8938, 0.6564], ["O", 0.1662, 0.519, 0.9592], ["O", 0.2694, 0.5383, 0.7272], ["O", 0.8996, 0.798, 0.7638], ["O", 0.7611, 0.9605, 0.942], ["Si", 0.4145, 0.0527, 0.6156], ["P", 0.8611, 0.8663, 0.4806], ["O", 0.4418, 0.4918, 0.9245], ["O", 0.8856, 0.623, 0.912], ["O", 0.7975, 0.1341, 0.7642], ["O", 0.996, 0.5215, 0.7417], ["Si", 0.6096, 0.6846, 0.8559], ["O", 0.1109, 0.1075, 0.4333], ["O", 0.1399, 0.3446, 0.5365], ["Si", 0.2564, 0.654, 0.7573], ["Si", 0.3873, 0.3668, 0.9408], ["Si", 0.8079, 0.4016, 0.4876], ["O", 0.6118, 0.9537, 0.5536], ["O", 0.3588, 0.8651, 0.4391], ["O", 0.3526, 0.2882, 0.7606]]}, "structure_after_r2scan": {"lattice_angstrom": [[11.106, 0.0, 0.0], [0.0, 11.106, 0.0], [0.0, 0.0, 33.154]], "sites_fractional": [["Si", 0.0125, 0.0214, 0.417], ["Ge", 0.2176, 0.2294, 0.419], ["Si", 0.9866, 0.4953, 0.414], ["Ge", 0.2445, 0.7593, 0.4231], ["Si", 0.5247, 0.036, 0.4177], ["Ge", 0.7312, 0.2477, 0.4162], ["Si", 0.5305, 0.5173, 0.4243], ["Ge", 0.7357, 0.725, 0.4106], ["Si", 0.1104, 0.368, 0.376], ["Ge", 0.3747, 0.1308, 0.3783], ["Si", 0.1146, 0.8744, 0.3787], ["Ge", 0.3782, 0.6215, 0.3839], ["Si", 0.6164, 0.3855, 0.3762], ["Ge", 0.8778, 0.1323, 0.3767], ["Si", 0.6144, 0.8777, 0.3789], ["Ge", 0.8794, 0.622, 0.3701], ["Si", 0.9995, 0.2471, 0.3327], ["Ge", 0.2467, 0.9987, 0.3365], ["Si", 0.0045, 0.7527, 0.3334], ["Ge", 0.247, 0.5004, 0.3381], ["Si", 0.501, 0.2529, 0.3352], ["Ge", 0.7463, 0.9995, 0.3364], ["Si", 0.4961, 0.7475, 0.337], ["Ge", 0.7453, 0.4949, 0.3324], ["Si", 0.1223, 0.125, 0.2931], ["Ge", 0.3778, 0.375, 0.2931], ["Si", 0.1223, 0.625, 0.2931], ["Ge", 0.3778, 0.875, 0.2931], ["Si", 0.6223, 0.125, 0.2931], ["Ge", 0.8778, 0.375, 0.2931], ["Si", 0.6223, 0.625, 0.2931], ["Ge", 0.8778, 0.875, 0.2931], ["Si", 0.0027, 0.0, 0.2512], ["Ge", 0.2472, 0.25, 0.2512], ["Si", 0.0027, 0.5, 0.2512], ["Ge", 0.2472, 0.75, 0.2512], ["Si", 0.5027, 0.0, 0.2512], ["Ge", 0.7472, 0.25, 0.2512], ["Si", 0.5027, 0.5, 0.2512], ["Ge", 0.7472, 0.75, 0.2512], ["Si", 0.1223, 0.375, 0.2094], ["Ge", 0.3778, 0.125, 0.2094], ["Si", 0.1223, 0.875, 0.2094], ["Ge", 0.3778, 0.625, 0.2094], ["Si", 0.6223, 0.375, 0.2094], ["Ge", 0.8778, 0.125, 0.2094], ["Si", 0.6223, 0.875, 0.2094], ["Ge", 0.8778, 0.625, 0.2094], ["Si", 0.0027, 0.25, 0.1675], ["Ge", 0.2472, 0.0, 0.1675], ["Si", 0.0027, 0.75, 0.1675], ["Ge", 0.2472, 0.5, 0.1675], ["Si", 0.5027, 0.25, 0.1675], ["Ge", 0.7472, 0.0, 0.1675], ["Si", 0.5027, 0.75, 0.1675], ["Ge", 0.7472, 0.5, 0.1675], ["Si", 0.1223, 0.125, 0.1256], ["Ge", 0.3778, 0.375, 0.1256], ["Si", 0.1223, 0.625, 0.1256], ["Ge", 0.3778, 0.875, 0.1256], ["Si", 0.6223, 0.125, 0.1256], ["Ge", 0.8778, 0.375, 0.1256], ["Si", 0.6223, 0.625, 0.1256], ["Ge", 0.8778, 0.875, 0.1256], ["Si", 0.0045, 0.0014, 0.0856], ["Ge", 0.2517, 0.2468, 0.0838], ["Si", 0.9978, 0.5067, 0.0848], ["Ge", 0.2576, 0.7383, 0.0855], ["Si", 0.5014, 0.0005, 0.0826], ["Ge", 0.75, 0.2494, 0.0826], ["Si", 0.5012, 0.5002, 0.0821], ["Ge", 0.748, 0.745, 0.0801], ["Si", 0.1239, 0.3826, 0.048], ["Ge", 0.3884, 0.1339, 0.0387], ["Si", 0.1332, 0.875, 0.0502], ["Ge", 0.4011, 0.6447, 0.0385], ["Si", 0.6264, 0.375, 0.0392], ["Ge", 0.9006, 0.1342, 0.0412], ["Si", 0.6082, 0.8637, 0.039], ["Ge", 0.8882, 0.628, 0.0358], ["Si", 0.0048, 0.2839, 0.002], ["Ge", 0.2694, 0.9783, 0.0068], ["Si", 0.0187, 0.7752, 0.0034], ["Ge", 0.2565, 0.4976, 0.0072], ["Si", 0.5385, 0.229, 0.9961], ["Ge", 0.7349, 0.0229, 0.0137], ["Si", 0.5042, 0.8334, 0.9768], ["Ge", 0.7805, 0.4695, 0.9964], ["O", 0.7326, 0.489, 0.9453], ["O", 0.8509, 0.7565, 0.45], ["Si", 0.4949, 0.3214, 0.738], ["Si", 0.6398, 0.0752, 0.568], ["Si", 0.7288, 0.979, 0.6785], ["O", 0.5069, 0.8232, 0.4908], ["O", 0.9731, 0.2127, 0.6199], ["Si", 0.4691, 0.3816, 0.6474], ["O", 0.486, 0.3082, 0.689], ["Si", 0.834, 0.1644, 0.6159], ["O", 0.6486, 0.9913, 0.8684], ["O", 0.5253, 0.4586, 0.7506], ["O", 0.1913, 0.7285, 0.474], ["Si", 0.035, 0.429, 0.541], ["O", 0.9629, 0.8488, 0.9025], ["O", 0.8319, 0.9322, 0.8181], ["O", 0.0213, 0.9583, 0.7293], ["O", 0.1104, 0.7408, 0.967], ["Si", 0.0102, 0.3947, 0.7057], ["O", 0.8256, 0.8861, 0.7012], ["P", 0.1061, 0.9987, 0.769], ["O", 0.0917, 0.3462, 0.8673], ["Si", 0.931, 0.2085, 0.7725], ["O", 0.5752, 0.1879, 0.546], ["Si", 0.6584, 0.9068, 0.9089], ["Si", 0.6707, 0.1076, 0.7558], ["O", 0.5841, 0.5876, 0.8146], ["O", 0.0927, 0.2342, 0.9663], ["O", 0.345, 0.3767, 0.9869], ["O", 0.1646, 0.3818, 0.7818], ["O", 0.3655, 0.1234, 0.5754], ["O", 0.6418, 0.7937, 0.8207], ["O", 0.1155, 0.6632, 0.8926], ["O", 0.1663, 0.1418, 0.8954], ["O", 0.0651, 0.9067, 0.8018], ["O", 0.8672, 0.4026, 0.882], ["O", 0.8801, 0.4502, 0.444], ["Si", 0.6061, 0.566, 0.6057], ["O", 0.5682, 0.0725, 0.6127], ["Si", 0.2116, 0.2672, 0.8765], ["O", 0.5489, 0.6919, 0.6225], ["O", 0.1656, 0.6107, 0.6614], ["O", 0.8055, 0.075, 0.6538], ["Si", 0.9636, 0.3783, 0.8472], ["O", 0.9504, 0.7268, 0.8383], ["O", 0.5269, 0.699, 0.9584], ["Si", 0.6845, 0.5805, 0.5408], ["O", 0.7537, 0.2768, 0.4693], ["O", 0.4024, 0.6614, 0.7717], ["Si", 0.1502, 0.739, 0.6826], ["O", 0.9311, 0.9682, 0.4548], ["O", 0.689, 0.7749, 0.8928], ["O", 0.5802, 0.4746, 0.642], ["O", 0.6344, 0.6215, 0.4341], ["Si", 0.1802, 0.6501, 0.9366], ["O", 0.2316, 0.9996, 0.7576], ["O", 0.6491, 0.0392, 0.7127], ["O", 0.7827, 0.3045, 0.6163], ["O", 0.387, 0.331, 0.532], ["O", 0.4335, 0.8256, 0.6804], ["Si", 0.6345, 0.8481, 0.513], ["O", 0.0468, 0.1184, 0.7805], ["O", 0.3255, 0.9408, 0.516], ["O", 0.3663, 0.8667, 0.9864], ["O", 0.4678, 0.3003, 0.6076], ["O", 0.3754, 0.4572, 0.8105], ["Si", 0.5292, 0.8171, 0.6423], ["O", 0.2679, 0.5104, 0.4933], ["O", 0.8978, 0.3643, 0.9835], ["Si", 0.2357, 0.4898, 0.6788], ["O", 0.1954, 0.0172, 0.9611], ["O", 0.1651, 0.6201, 0.7848], ["Si", 0.3315, 0.9062, 0.6577], ["Si", 0.4776, 0.5426, 0.7886], ["O", 0.927, 0.4172, 0.6664], ["Si", 0.6829, 0.9308, 0.8256], ["Si", 0.4503, 0.6375, 0.9217], ["Si", 0.448, 0.2434, 0.5626], ["O", 0.7435, 0.4923, 0.5091], ["O", 0.7329, 0.9132, 0.4837], ["O", 0.144, 0.3792, 0.6857], ["P", 0.9407, 0.8472, 0.7213], ["O", 0.9256, 0.8376, 0.5178], ["O", 0.346, 0.0509, 0.6539], ["Si", 0.9805, 0.7126, 0.8868], ["O", 0.0908, 0.5515, 0.4423], ["Si", 0.2717, 0.369, 0.5049], ["Si", 0.1109, 0.1131, 0.9396], ["Si", 0.0808, 0.5017, 0.7817], ["Si", 0.1507, 0.5932, 0.4848], ["O", 0.781, 0.0958, 0.5768], ["Si", 0.7985, 0.5182, 0.9032], ["O", 0.2546, 0.2793, 0.4679], ["O", 0.9155, 0.2769, 0.8146], ["O", 0.4868, 0.4382, 0.4598], ["O", 0.3158, 0.6886, 0.9277], ["O", 0.989, 0.4365, 0.5883], ["Si", 0.9351, 0.837, 0.8088], ["O", 0.3033, 0.3297, 0.9072], ["O", 0.5009, 0.2657, 0.9497], ["O", 0.7118, 0.5683, 0.8693], ["O", 0.6404, 0.119, 0.4229], ["O", 0.6282, 0.0181, 0.7908], ["O", 0.3425, 0.4553, 0.6487], ["O", 0.9861, 0.4951, 0.8181], ["O", 0.0053, 0.7638, 0.6914], ["O", 0.9306, 0.3584, 0.5164], ["P", 0.4017, 0.9176, 0.4812], ["O", 0.9653, 0.2811, 0.7319], ["O", 0.9265, 0.8721, 0.9823], ["O", 0.6445, 0.1301, 0.9888], ["O", 0.2799, 0.2473, 0.8334], ["O", 0.5519, 0.5398, 0.5606], ["O", 0.1997, 0.851, 0.6553], ["O", 0.4216, 0.8937, 0.613], ["O", 0.545, 0.9213, 0.9391], ["O", 0.9764, 0.0605, 0.9337], ["O", 0.6005, 0.2328, 0.7539], ["O", 0.2211, 0.7531, 0.7244], ["O", 0.4911, 0.6761, 0.8773], ["Si", 0.9231, 0.3558, 0.6217], ["O", 0.0567, 0.5633, 0.5219], ["O", 0.4778, 0.0281, 0.4657], ["Si", 0.9121, 0.9326, 0.9381], ["O", 0.6812, 0.7188, 0.5269], ["O", 0.7431, 0.5809, 0.5882], ["Si", 0.2988, 0.34, 0.7966], ["O", 0.6525, 0.884, 0.6518], ["O", 0.1764, 0.5219, 0.9592], ["O", 0.2866, 0.5293, 0.7223], ["O", 0.9138, 0.7828, 0.7611], ["O", 0.7697, 0.9581, 0.9362], ["Si", 0.4247, 0.0511, 0.6113], ["P", 0.8688, 0.8649, 0.4792], ["O", 0.4576, 0.4935, 0.9273], ["O", 0.9001, 0.6205, 0.912], ["O", 0.8143, 0.1308, 0.7606], ["O", 0.0137, 0.5072, 0.7373], ["Si", 0.6235, 0.6795, 0.8546], ["O", 0.1168, 0.1093, 0.4342], ["O", 0.1584, 0.3537, 0.5372], ["Si", 0.2726, 0.6441, 0.7527], ["Si", 0.3986, 0.3685, 0.9416], ["Si", 0.8244, 0.3933, 0.4851], ["O", 0.6148, 0.9431, 0.55], ["O", 0.3482, 0.8759, 0.4402], ["O", 0.3693, 0.2792, 0.7588]]}, "definitions": "The barrier for holes is the channel's valence edge less the insulator's, and that for electrons is the insulator's conduction edge less the channel's. By our own rule, the glass's valence edge passes over one filled level for every 20 anions, which in oxides usually puts it 0.2 to 0.7 eV under the highest, and with nitrogen can put it further. Its conduction edge passes over up to as many empty levels that are spread over fewer than ten atoms.", "run_times": ["r²SCAN and HSE06 on the channel's crystal in our DFT code (8 atoms): 40 s on 16 vCPUs (AMD EPYC).", "melt, quench and vibrations of the glass with PET-MAD, 6 runs (116 atoms): 1,612 to 3,331 s each on 4 vCPUs (AMD EPYC, Intel Xeon).", "r²SCAN relaxation of the glass in our DFT code, 6 runs (116 atoms): 200 to 483 s each on 16 vCPUs (AMD EPYC).", "levels of the glass in our DFT code, once with HSE06 and twice with dielectric-dependent PBE0, 6 runs (116 atoms): 255 to 432 s each on 16 vCPUs (AMD EPYC, Intel Xeon).", "melt and quench of the insulator on the channel with PET-MAD, 10 runs (235 atoms): 548 to 1,194 s each on 16 vCPUs (AMD EPYC, Intel Xeon).", "r²SCAN relaxation of the stack in our DFT code, 10 runs (235 atoms): 159 to 817 s each on 16 vCPUs (AMD EPYC, Intel Xeon)."]}